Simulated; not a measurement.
{"what": "Modifying a surface, as before an etch: O replaced by S, on bare MgO(100)", "coverage": "12 exchanges in the cell, which is 8.5 per nm², or 3/4 for each (1×1) cell of the unreconstructed face", "series": "The coverage changes, through 1, 4, 8, 12 and 16 in the cell.", "method": "Plane-wave PAW DFT in our DFT code, with a smooth cutoff centred on 570 eV, a Γ-centred 2×2 mesh, a dipole correction, and Gaussian smearing of 0.02 eV, extrapolated to zero. Slabs and gases were relaxed in r²SCAN+rVV10. RPBE, rev-vdW-DF2 and HSE06 are single points on the r²SCAN+rVV10 structures and lattice, and of those only rev-vdW-DF2 has dispersion. The cell keeps the untreated lattice, so a modified layer can be strained. Energies have no zero-point, thermal or spin–orbit terms, and none is a barrier. Each slab's energy had a search for lower electronic states, spin-polarised ones included (a lighter one in HSE06). Each gas is the lowest of a few shapes, in each functional's own lowest spin, which needn't be the measured ground state.", "starting_surface": "Mg₄₈O₄₈, over 140.8 Å². The slab was cut from the bulk crystal, with 3 planes, of which the lowest is held. Its back is bare and relaxed.", "search": "Basin hopping with short anneals, on the learned potentials PET-MAD-XS and PET-MAD-S (1.6), which have no spin, tried 22,212 structures, with the added atoms on the surface, in its bonds and beneath it. From the lowest, 200 more were tried on another learned potential. The lowest structures at a lower coverage (repeated at other sites) and at a neighbouring coverage (after a further search) were also tried here, first on a learned potential. The surface's own atoms could move, but none was added or lost beyond the exchange, which fixes only the net composition. A structure didn't count if a molecule had come off, if two like added atoms had bonded, if one lay among the held atoms, or if it stood over 6 Å above the starting top. DFT calculated 18 of them and relaxed 13, with PET-MAD-S choosing the optimiser's steps. The lowest in this cell needn't be the real surface's form, nor one that it can reach.", "known_errors": "This surface's values haven't been checked against measurements. On elemental metals, r²SCAN+rVV10 overbound 14 measured adatoms by a mean 12% of their bonds (0.41 eV), and RPBE erred by 5%. Against nine measured enthalpies of reactions among main-group gases, the bare electronic energies were off by a mean 2% (0.16 eV) in r²SCAN+rVV10, 8% in RPBE, 5% in rev-vdW-DF2 and 2% in HSE06. Against four of tungsten's fluorides, which also lack spin–orbit coupling, r²SCAN+rVV10 overbound by a mean 7% (0.9 eV). Removal energies haven't been checked against measurements, and aren't etch rates. They can jump by several eV between coverages, with how well the hole heals. Of about 1,600 whose remaining atoms another calculation also reached, a fifth were over 10% lower with the rest in its lowest known form. RPBE's removal energies can be far below the others'. In one test each on Si, TiN and HfO₂, relaxing the slabs in RPBE at its own volume raised them by 1, 5 and 19% (up to 0.65 eV), which closed under a fifth of that difference. A second search, twice as hard and from another seed, ended over 0.05 eV a cell above or below the first in 3 of 78 plain overlayers, and in 33 of 76 rebuilt layers. Those 33 differed by a median 3% of the mean reaction energy (0.04 eV), and four by over 10%. On the same structures and one k-point, VASP differed from our DFT code by a mean 0.7% in both 173 reaction energies (0.01 eV) and 100 removal energies (0.03 eV). Lower structures can still have been missed. A rebuilt layer's shift of levels depends on the structure that its search ended in, which all the methods share. In 76 such layers a second search moved it by a mean 22% (0.24 eV) in r²SCAN+rVV10, and by up to 2 eV, with a change of sign. It moved 78 plain overlayers' shifts by a mean 4%, and seven of those by 0.05 to 0.5 eV.", "lowest_structure_in_r²SCAN+rVV10": "Back bonds broken in the cell, besides those of the atoms that were exchanged: 8. Added atoms that lie beneath a neighbour: 6. Atoms other than H, N, O, S and halogens that lie over 1.2 Å from the starting places that they best match: 8 Mg (up to 1.9 Å; 8 lifted by over 1.5 Å, and at most 1.9). With so many moved, another matching of the atoms could give far fewer broken and new bonds.", "reaction_energies_eV (negative is downhill)": [{"reaction": "O(surface) + H₂S(g) → S(surface) + H₂O(g)", "mean_from_the_starting_surface": {"r²SCAN+rVV10": 0.83, "RPBE": 0.65, "rev-vdW-DF2": 0.82, "HSE06": 0.67}, "methods_on_its_sign": "they agree", "mean_from_8_to_12_in_the_cell": {"r²SCAN+rVV10": 1.03, "RPBE": 0.69, "rev-vdW-DF2": 0.95, "HSE06": 0.84}}, {"reaction": "O(surface) + 1/2 S₂(g) → S(surface) + 1/2 O₂(g)", "mean_from_the_starting_surface": {"r²SCAN+rVV10": 2.49, "RPBE": 2.24, "rev-vdW-DF2": 2.47, "HSE06": 2.34}, "methods_on_its_sign": "they agree"}], "the_modified_layer": {"about": "All in r²SCAN+rVV10, as means over each group. For the surface's own atoms, two numbers are the values before and after the modification. Bonds are judged by distance. A back bond joins two of the starting surface's atoms, other than H and terminal groups, and counts as broken once it's 25% longer or another atom has gone into it. ICOHP (more negative for a stronger covalent bond, and not a bond energy) and the bond order ICOBI come from our DFT code's own, still provisional projection, and compare only between bonds of the same elements. Bader's charges are left out where their basins are in doubt. Löwdin's depend on the projection, and show only trends.", "added_atoms": [{"atoms": "6 S, bonded to 5 Mg, with at least one of those over 0.6 Å above it", "height_over_those_Å": -0.13, "Bader_charge_e": -1.7, "Löwdin_charge_e": -1.31, "S–Mg": {"length_Å": 2.452, "range_Å": [2.35, 2.84], "ICOHP_eV": -1.33, "ICOBI": 0.18}}, {"atoms": "6 S, bonded to 4 Mg", "height_over_those_Å": 1.11, "Bader_charge_e": -1.66, "Löwdin_charge_e": -1.26, "S–Mg": {"length_Å": 2.512, "range_Å": [2.41, 2.61], "ICOHP_eV": -1.51, "ICOBI": 0.24}}], "lowest_and_highest_added_atom_over_the_starting_top_Å": [0.37, 3.07], "mean_distance_to_the_nearest_like_added_atom_Å": {"S": 3.61}, "the_surface's_atoms": [{"atoms": "6 Mg, bonded to 1 S of the added atoms", "rise_Å": 0.01, "Bader_charge_e": [1.74, 1.74], "change_of_Löwdin_charge_e": 0.0, "back_bonds_an_atom": {"before": 6.0, "kept": 5.0, "lost_in_the_exchange": 1.0}, "kept_back_bonds": {"to": "O", "length_Å": [2.102, 2.103], "ICOHP_eV": [-1.41, -1.42], "ICOBI": [0.145, 0.15]}}, {"atoms": "8 Mg, bonded to 2 S of the added atoms", "rise_Å": 0.24, "Bader_charge_e": [1.74, 1.72], "change_of_Löwdin_charge_e": -0.05, "back_bonds_an_atom": {"before": 5.0, "kept": 3.0, "lost_in_the_exchange": 2.0}, "kept_back_bonds": {"to": "O", "length_Å": [2.092, 2.077], "ICOHP_eV": [-1.34, -1.36], "ICOBI": [0.156, 0.155]}}, {"atoms": "8 lifted Mg, bonded to 4 S of the added atoms", "rise_Å": 1.89, "Bader_charge_e": [1.74, 1.67], "change_of_Löwdin_charge_e": -0.12, "back_bonds_an_atom": {"before": 5.0, "kept": 0.0, "broken": 1.0, "lost_in_the_exchange": 4.0}}], "broken_back_bonds_in_the_cell": 8}, "levels_eV": {"about": "The edges are the highest filled and lowest empty levels on the mesh, from the vacuum over the top face. The whole slab's are often states of its untreated back, so the upper half's take only levels with a third or more of their weight above about the starting slab's middle, and can jump by 1 eV or more as a level crosses that share. They are a thin slab's, which may be surface states, and aren't the bulk's ionisation energy or electron affinity.", "edges": {"r²SCAN+rVV10": {"before": {"whole_slab": [-5.46, -1.36], "upper_half": [-5.46, -1.36]}, "after": {"whole_slab": [-6.31, -2.92], "upper_half": [-6.31, -2.92]}}, "HSE06": {"before": {"whole_slab": [-6.11, -1.23], "upper_half": [-6.11, -1.23]}, "after": {"whole_slab": [-6.81, -2.81], "upper_half": [-6.81, -2.81]}}}, "rise_of_the_vacuum_level_over_the_held_atoms'_potential": {"r²SCAN+rVV10": 1.46, "RPBE": 1.45, "rev-vdW-DF2": 1.39, "HSE06": 1.52}}, "other_structures": {"others_that_r²SCAN+rVV10_relaxed_to_within_0.01_to_0.2_eV_a_cell": 2, "some_with_other_sites_or_bonds (which needn't be the next lowest)": [{"r²SCAN+rVV10_energy_above_this_one_eV_a_cell": 0.33, "added_atoms": "5 S bonded to 5 Mg, with at least one of those over 0.6 Å above it; 4 S bonded to 4 Mg; 2 S bonded to 3 Mg; 1 S bonded to 4 Mg, with at least one of those over 0.6 Å above it. Broken bonds of the surface's own: 8."}]}, "structure": {"about": "Relaxed in r²SCAN+rVV10, in Cartesian Å, and without its 32 deepest atoms.", "cell": [[11.866, 0.0, 0.0], [0.0, 11.866, 0.0], [0.0, 0.0, 24.0]], "added": ["S 1.46 4.44 9.31", "S 7.40 4.44 9.31", "S 10.36 0.93 8.33", "S 4.43 7.95 8.33", "S 4.43 0.93 8.33", "S 10.36 7.95 8.32", "S 4.43 4.44 6.99", "S 10.36 4.44 6.99", "S 1.46 1.81 6.61", "S 7.40 1.81 6.61", "S 1.46 7.08 6.61", "S 7.40 7.08 6.61"], "others": ["Mg 11.83 2.84 8.10", "Mg 2.97 6.05 8.10", "Mg 5.89 6.05 8.10", "Mg 8.90 2.84 8.10", "Mg 5.89 2.84 8.10", "Mg 8.90 6.04 8.10", "Mg 2.97 2.84 8.10", "Mg 11.83 6.04 8.10", "Mg 5.90 11.74 6.44", "Mg 11.83 11.74 6.44", "Mg 8.90 11.74 6.44", "Mg 5.90 9.01 6.44", "Mg 2.96 11.74 6.44", "Mg 8.90 9.01 6.44", "Mg 11.83 9.01 6.44", "Mg 2.96 9.01 6.44", "O 7.40 10.38 6.37", "O 1.46 10.38 6.37", "O 4.43 10.38 6.24", "O 10.36 10.38 6.24", "O 2.96 8.85 4.26", "O 8.90 8.85 4.26", "O 11.83 8.85 4.26", "O 2.96 0.03 4.26", "O 8.90 0.03 4.26", "O 5.90 8.85 4.26", "O 11.83 0.03 4.26", "O 5.90 0.03 4.26", "Mg 1.46 10.38 4.21", "Mg 7.40 10.38 4.21", "Mg 4.43 10.38 4.19", "Mg 10.36 10.38 4.19", "Mg 4.43 4.44 4.15", "Mg 10.36 4.44 4.15", "Mg 1.46 7.30 4.12", "Mg 7.40 7.30 4.12", "Mg 1.46 1.59 4.12", "Mg 7.40 1.59 4.12", "Mg 1.46 4.44 4.09", "Mg 7.40 4.44 4.09", "O 2.96 2.98 4.06", "O 5.90 2.98 4.06", "O 8.89 2.98 4.06", "O 11.83 2.98 4.06", "O 11.83 5.91 4.06", "O 8.89 5.91 4.06", "O 2.96 5.91 4.06", "O 5.90 5.91 4.06", "Mg 4.43 7.30 4.05", "Mg 10.36 7.30 4.05", "Mg 4.43 1.58 4.05", "Mg 10.36 1.58 4.05"]}, "run_times": ["r²SCAN+rVV10 relaxation of the starting surface in our DFT code, with other functionals' single points (96 atoms): 592 s on 16 vCPUs (AMD EPYC).", "r²SCAN+rVV10 relaxations of a gas in our DFT code, with other functionals' single points, 4 runs (2 to 3 atoms): 143 to 800 s each on 8 vCPUs (AMD EPYC).", "relaxations with the treatment undone, on the learned potential PET-MAD-S (1.6): 136 s on 16 vCPUs (AMD EPYC).", "HSE06 single points in our DFT code, from r²SCAN+rVV10's states (96 atoms): 1,001 s on 32 vCPUs (AMD EPYC 9755).", "basin hopping on the learned potentials PET-MAD-XS and PET-MAD-S (1.6), 3 runs (96 atoms): 1,820 to 3,219 s each on 16 vCPUs (AMD EPYC, Intel Xeon).", "random changes to structures, with no calculation: 6 s on 4 vCPUs (AMD EPYC).", "relaxations with a learned potential, and not DFT, 4 runs (96 atoms): 1 to 7 s each on one shared H100.", "r²SCAN+rVV10 relaxations of a coverage's candidates in our DFT code, with other functionals' single points (96 atoms): 1,329 s on 16 vCPUs (AMD EPYC).", "HSE06 single points in our DFT code, from r²SCAN+rVV10's states (96 atoms): 35 s on one H100."]}